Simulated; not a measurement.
{"formula": "NiPa2O6", "space_group": "Pnnm", "property": "relaxed structure and formation energy", "method": {"name": "r²SCAN+U (U = 2.4 eV on Ni)", "program": "dft", "known_error": "On oxides and halides with a U in our tests, it missed measured formation enthalpies by 0.03 eV per atom and volumes by 1% on average."}, "notes": ["A learned potential took the relaxation's first steps, and DFT finished it. No distortion of lower symmetry was looked for, except any that an order of spins or orbitals brings, so the crystal may be unstable against one.", "The values with spin–orbit coupling rest on a further run, with no atom moved and the spins started along c. All the others leave it out. With Pa to Cm we haven't tested the coupling's effect on the formation energy against measurement, and it can differ much between functionals and between programs.", "The hull is built from a list of measured and predicted phases of these elements, in the same method. Most of those were relaxed by a learned potential and then loosely by DFT, which in a few left the potential's cell as it was.", "The energies of the metals with a U, and of O₂, F₂ and Cl₂, each have a shift that is fitted to measured formation enthalpies.", "A label such as O1 counts that element's sites, in the structure's order.", "The formation energy is relative to Ni's fitted energy, tetragonal Pa and O₂'s fitted energy.", "Our list of phases has no other structure of this formula, so none was compared.", "Few compounds of Pa have been made, so a missing competing phase is likelier than usual.", "Protactinium has no stable isotope, so this crystal is radioactive.", "Its gap is called direct or indirect in the zone of the magnetic cell, which is twice as large as the crystal's primitive cell and folds its bands.", "In our tests on oxides of divalent Mn or Ni, the gap in r²SCAN with a U was mostly too narrow, by up to 1.8 eV.", "With spin–orbit coupling a gap in r²SCAN+U is usually too narrow, so it needn't be nearer the real one than the gap without.", "r²SCAN+U can choose the wrong magnetic order, or give one to a crystal that really has none."], "caution": "Some of these results are doubtful; see the notes after them.", "values": {"formation_energy_eV_per_atom": -3.265, "energy_above_hull_meV_per_atom": 84, "band_gap_eV": 3.12, "gap_is_direct": false, "least_direct_gap_eV": 3.14, "density_g_per_cm3": 7.67, "volume_Å3_per_atom": 14.84, "magnetic_order": "antiferromagnetic", "kind_of_order_is_decided_in_this_method": true, "net_moment_μB_per_formula_unit": 0.0, "formation_energy_with_spin_orbit_eV_per_atom": -3.289, "band_gap_with_spin_orbit_eV": 2.82, "dimensions_of_bonding": 3, "is_polar": false, "nearest_neighbours_Å": {"Ni–O": 2.06, "Pa–O": 2.16}, "neighbours": {"Ni": "6 O (2 at 2.06 and 4 at 2.11 Å) [NiO₆ octahedron, angles 84 to 96°]", "Pa": "6 O (2 at 2.16, 2 at 2.19 and 2 at 2.21 Å) [PaO₆ octahedron, angles 74 to 109°]", "O1": "1 Ni at 2.06 Å and 2 Pa at 2.19 Å", "O2": "1 Ni at 2.11 Å and 2 Pa at 2.16 and 2.21 Å"}, "shortest_distances_of_other_pairs_Å": {"Ni–Pa": 3.25, "Pa–Pa": 3.51}, "lowest_mixture_of_other_formulas": [{"formula": "Pa2O5", "space_group": "R-3m", "share_of_atoms": 0.778, "formation_energy_eV_per_atom": -3.954, "structure_is_from": "our own calculations"}, {"formula": "NiO", "space_group": "Fm-3m", "share_of_atoms": 0.222, "formation_energy_eV_per_atom": -1.234, "structure_is_from": "the Materials Project"}], "energy_above_that_mixture_meV_per_atom": 84}, "structure": {"cell": {"a": 5.391, "b": 5.474, "c": 9.049}, "sites": [["Ni", "2a", 0, 0, 0], ["Pa", "4f", 0, 0.5, 0.1941], ["O", "4g", 0.1763, 0.3347, 0], ["O", "8h", 0.2172, 0.8402, 0.1675]], "relaxed_in": "r²SCAN+U (U = 2.4 eV on Ni)", "before_relaxation": {"source": "a calculated one from the Alexandria database", "space_group": "Pnnm", "cell": {"a": 5.392, "b": 5.517, "c": 9.158}, "sites": [["Ni", "2a", 0, 0, 0], ["Pa", "4f", 0, 0.5, 0.1926], ["O", "4g", 0.1756, 0.335, 0], ["O", "8h", 0.2188, 0.8383, 0.1686]]}}, "notes_on_the_results": {"notes": ["Through its 6 O, Ni shares edges with 4 Pa, and corners with 4 Pa. Through its 6 O, Pa shares edges with 2 Ni and 1 Pa, and corners with 2 Ni and 4 Pa (Pa–O–Pa 131°).", "The relaxed crystal is itself among the listed phases, one from Alexandria.", "Occupations of the d shells' natural orbitals, out of 1 for each spin, with U = 2.4 eV on Ni: Ni, majority 1.00 × 2, 0.99 × 3 and minority 1.00, 0.99 × 2, 0.16, 0.13.", "Its band edges weren't searched for again with spin–orbit coupling, so its gap with that may be too wide."]}, "run_times": {"relaxation_and_ground_state": ["The learned potential PET-OMat, first guess at the structure, which DFT may not use (18 atoms): 6 s on 4 vCPUs (Intel Xeon).", "r²SCAN+U single point, 8 runs: from 20 s (18 atoms, 36 k-points, light settings) to 3.2 min (36 atoms, 18 k-points, spin-polarised, light settings) on 4 vCPUs (Intel Xeon), summing to 7.2 min.", "r²SCAN+U single point, 7 runs (spin-polarised): from 27 s (36 atoms, 3×3×3 k-mesh, light settings) to 2.6 min (36 atoms, 72 k-points) on 16 vCPUs, summing to 8.5 min.", "r²SCAN+U relaxation (18 atoms, 36 k-points, spin-polarised, 9 steps): 85 s on 16 vCPUs (Intel Xeon).", "r²SCAN+U single point with band energies, 3 runs (36 atoms, spin-polarised): from 75 s (12 k-points, bands at 14 k-points) to 5.2 min (72 k-points, bands at 28 k-points) on 16 vCPUs (Intel Xeon), summing to 10 min.", "r²SCAN+U+SOC single point with band energies (36 atoms, 12 k-points, bands at 14 k-points): 11 min on 16 vCPUs (Intel Xeon).", "Together these used 8.8 vCPU-hours."]}}